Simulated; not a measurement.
{"formula": "ZnS", "space_group": "R3m", "property": "point defect", "of": {"defect": "Zn on S's site", "site": ["S", "3a", 0, 0, 0.3166]}, "method": {"name": "HSE06 supercell at one k-point, with the atoms held where r²SCAN left them after a search in PBEsol, and corrected for its size", "program": "VASP 6.6.1, with our DFT code for the band gap and the permittivities, and pydefect 0.10.1 for the correction", "known_error": "This sort of defect wasn't checked systematically, but donors' levels deeper than 0.1 eV were 0.3 eV from measured ones on average, and anion vacancies' 0.5 eV."}, "notes": ["VASP then ran HSE06 on six of the defect's structures and on the perfect cell, with the atoms held. Those are the states that were stable in r²SCAN or might become so, and the hybrid hasn't tested any other charge. The valence-band top is the perfect cell's highest level, moved by r²SCAN's step from its k-point to the true top, and the gap of 3.4 eV is HSE06's by our DFT code.", "The remaining notes are on the crystal's structure and ground state.", "The gap in r²SCAN is typically 20 to 30% too narrow, by our tests."], "caution": "Some of these results are doubtful; see the notes after them.", "values": {"host_band_gap_eV": 3.42, "stable_charges": [2, 1, 0, -1, -2], "further_charges_may_be_stable": true, "transition_levels": [{"charges": "+2/+1", "above_valence_band_eV": 1.83, "below_conduction_band_eV": 1.59}, {"charges": "+1/0", "above_valence_band_eV": 2.01, "below_conduction_band_eV": 1.41}, {"charges": "0/-1", "above_valence_band_eV": 2.9, "below_conduction_band_eV": 0.52}, {"charges": "-1/-2", "above_valence_band_eV": 3.33, "below_conduction_band_eV": 0.1}]}, "structure": {"cell": {"a": 3.807, "c": 46.802}, "sites": [["Zn", "3a", 0, 0, 0], ["Zn", "3a", 0, 0, 0.1334], ["Zn", "3a", 0, 0, 0.2667], ["Zn", "3a", 0, 0, 0.4001], ["Zn", "3a", 0, 0, 0.5335], ["S", "3a", 0, 0, 0.0499], ["S", "3a", 0, 0, 0.1833], ["S", "3a", 0, 0, 0.3166], ["S", "3a", 0, 0, 0.45], ["S", "3a", 0, 0, 0.5834]], "relaxed_in": "r²SCAN", "starting_structure": "a measured one from the Crystallography Open Database"}, "ground_state": {"method": "r²SCAN", "program": "our DFT code", "energy_above_hull_meV_per_atom": 0, "magnetic_order": "none"}, "notes_on_the_results": {"notes": ["Charges from +2 to −4 were calculated, in a supercell of 70 atoms whose images lie 10.1 Å apart. There, at one k-point, VASP relaxed 23 defect structures with PBEsol, and then, with r²SCAN, the best at each charge that the defect held. A relaxation stops, often at its first step in the second functional, once it is predicted to gain under 4 meV more in the first or 8 meV in the second, and that gain is counted. One that runs out of steps may have up to 50 meV left. The size correction (after Kumagai and Oba) uses a static permittivity of 8.3 to 8.7 by axis. Of three sites it is on the one that is lowest at a charge of −4, by 0.06 and 0.61 eV in PBEsol. Its other charges were started only there, and on another site its levels may differ. Of the five sites that S has, only three were calculated.", "As the Fermi level rises through the gap, the defect's charge seems to go from +2 to +1, then 0, then −1, then −2. (+2/+1) lies 1.83 eV above the valence-band top and 1.59 eV below the conduction-band bottom. (+1/0) lies 2.01 eV above the valence-band top and 1.41 eV below the conduction-band bottom. (0/−1) lies 2.90 eV above the valence-band top and 0.52 eV below the conduction-band bottom. (−1/−2) lies 3.33 eV above the valence-band top and 0.10 eV below the conduction-band bottom.", "Counting from the valence-band top, the study from r²SCAN's energies, in the same gap, has (+2/+1) at 1.68 eV; (+1/0) at 1.92 eV; (0/−1) at 2.77 eV; (−1/−2) at 3.22 eV.", "At a charge of −2, it has 5 Zn at 2.28 to 2.49 Å, where S had 4 Zn at 2.33 Å, and one Zn atom has moved 1.4 Å towards the defect's site. At a charge of −1, with one unpaired electron and 69% of the atoms' spin on three Zn, it has 4 Zn at 2.32 to 2.42 Å, where S had 4 Zn at 2.33 Å, and lies 0.3 Å off the site. At a charge of 0, it has 4 Zn at 2.42 Å, where S had 4 Zn at 2.33 Å. At a charge of +1, with one unpaired electron and 62% of the atoms' spin on three Zn, it has 4 Zn at 2.46 to 2.77 Å, where S had 4 Zn at 2.33 Å. At a charge of +2, it has 4 Zn at 2.77 to 2.82 Å, where S had 4 Zn at 2.33 Å.", "So near the conduction-band bottom, and at so high a charge, (−1/−2) may not lie in the gap at all, given the error of the correction for the cell's size.", "No charge more positive than +2 was calculated, though it may reach one, so a level may be missing. Only the nearest neighbours are listed, so longer bonds may be left out.", "The study in r²SCAN has these doubts, which the hybrid hasn't tested. A separate search, for the crystal's doping limits, found this defect lower, with a formation energy at the valence-band top of −0.68 eV at a charge of +4, though perhaps on another site. So a stable charge or a level may be missing or wrong here.", "The charge +1 is stable by only 0.09 eV, which is within this method's error, so it may not be stable at all. The level (−1/−2) lies so near the conduction-band bottom that the charge −2 may not be stable. HSE06 often makes so wide a gap too narrow, by a few tenths of an eV or, in the widest, by over 2 eV, so levels may lie further from one edge or both than is given, and one just inside the true gap may be missed.", "Another form of this crystal is 2 meV per atom lower, so this one may be unstable to a distortion that this supercell can't hold."]}, "run_times": {"this_property": ["Our DFT code, r²SCAN single point (10 atoms, 64 k-points): 6 s on 4 vCPUs (Intel Xeon).", "Our DFT code, HSE06 single point (10 atoms, 64 k-points): 31 s on 16 vCPUs (Intel Xeon).", "Our DFT code, r²SCAN single point with band energies (10 atoms, 121 k-points, bands at 4 k-points): 17 s on 4 vCPUs (Intel Xeon).", "Our DFT code, r²SCAN DFPT Γ-point phonons, permittivity and Born charges with their ground state (10 atoms, 100 k-points, 240-point k-mesh for the field's response in a reduced basis): 8.2 min on 16 vCPUs (Intel Xeon).", "pydefect, finite-size charge corrections, 30 runs: 2 to 3 s each on 4 vCPUs (AMD EPYC), summing to 62 s.", "Its runs, timed or not, include those on the perfect crystal, and the semilocal search for the defect's structures."]}}